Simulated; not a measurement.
{"film": "amorphous In–Ga oxide (In:Ga = 3:1)", "defect": "one added H", "method": "Plane-wave PAW DFT in VASP 6.6.1, with the potentials In_d, Ga_d_GW, Zn, O and H, at 450 eV, in a periodic amorphous cell of about 72 metal atoms, made self-consistent at the one k-point (¼, ¼, ¼). Each run begins with a rough one in PBEsol, which in a charged cell gives a BRMIX warning, as it starts from neutral atoms. Every run is a single point at a structure that r²SCAN relaxed in our DFT code, in a cell that a learned potential had quenched. A defect's structure is a minimum from a search about one site. It needn't be the lowest there, nor its charge the stable one. The cell has one defect for about 100 O, and a uniform background cancels any charge. Its O are matched to the perfect film's by the least movement, which also names any vacant site, and a distance from the defect is from the nearest of that site and its H. r²SCAN and LAK are meta-GGAs, and HSE06 is a screened hybrid. A quadrupole coupling, as NMR sees it, is C_Q = eQV_zz/h, where V_zz is the largest principal value in size of the electric field gradient at the nucleus, with the atoms at rest and no spin. η is that tensor's asymmetry, from 0 to 1, and near 1 the sign of C_Q means little. Q is 2.85783 for ²H, −25.58 for ¹⁷O, 772 for ¹¹⁵In, 107 for ⁷¹Ga and 122 for ⁶⁷Zn, in mb (Pyykkö, Mol. Phys. 116, 1328, 2018), the last good to 8%. The cores are frozen, so their polarisation is left out. The atoms described are any H, any hydroxyl's O, the nearest metal to any H on metal and, where electrons are trapped, the nearby metal or pair of metals whose spheres gain most s electrons in r²SCAN. Beside an H, those must also match the metals that hold the electrons in our DFT code. If that leaves no O or no metal, the most changed one is added, which is that within 4 Å whose 1s level the defect moves most, up or down. In, Ga and Zn count as bonded to O within 2.65, 2.35 and 2.5 Å, and to H within 2.45, 2.2 and 2.25, and H to O within 1.3. Sites with no such form, which can be most of them, give no value. Two sites that lead to one form count once, and a quantity is over those that have it in all its methods.", "film's_making": "The film is modelled by 8 cubic, periodic and stoichiometric cells of 180 atoms, with no surface and no hydrogen of their own. A learned potential cooled each from a melt, at 10 K/ps from 1,900 to 700 K, at no pressure. r²SCAN relaxed the cells to zero pressure, though a cube keeps a shear stress of about 1 GPa, and aged them: it put a vacancy (neutral, and +2) or a proton at each O, or a hydride beside each metal atom, relaxed, undid that and relaxed again, and kept any form that was over 0.04 eV lower with no O–O or metal–metal bond. A wider search can still find lower ones. A sputtered or ALD film isn't made so, and its structure may differ.", "known_errors": "Against PySCF's r²SCAN with all electrons in 11 small molecules, the gradients at In, Ga and Zn were on average 10 to 12% too small with the usual potentials, and 2 to 4% with semicore ones, which free the next s and p shells. With either they were about 4% too small at O, and 3% too large at H. In four cells of amorphous InGaZnO₄, semicore potentials raised In's by 10%, Ga's by 9% and Zn's by 4%. No value here is corrected for that. In five defects' cells with the usual potentials, a cutoff of 600 eV or four k-points moved an element's in r²SCAN by under 1% on average. No larger cell was tried, and no second code has repeated a film.", "lab_check": "Against seven measured couplings of Zn, Ga and O in crystalline oxides and hydroxides, r²SCAN's median miss was 20%, which misses our bar of 15%, LAK's 20% and HSE06's 18%. r²SCAN's were 20 to 26% too small at three Ga, 43% at the one Zn, and up to 17% too large at three O. With semicore potentials, which we tried afterwards, its median miss was 18%. We found none at In or H, or in a film.", "summary_of": "Quadrupole couplings", "density_g/cm³": 6.51, "cells": 8, "the size of ²H's C_Q at a hydroxyl's H at charge +1, in MHz": {"values": 33, "how_many_of_those_are_of_a_form_that": {"leaves a lasting rearrangement of the film": 11, "lies over another that a wider search found at its site": 3, "relaxes to another structure in HSE06": 1}, "mean": {"r²SCAN": 0.238, "LAK": 0.237, "HSE06": 0.239}, "standard_deviation": {"r²SCAN": 0.039, "LAK": 0.041, "HSE06": 0.04}, "least": {"r²SCAN": 0.141, "LAK": 0.135, "HSE06": 0.141}, "most": {"r²SCAN": 0.288, "LAK": 0.288, "HSE06": 0.289}, "mean_by_the_atom's_neighbours,_or_for_a_hydroxyl's_H_by_its_O's": {"In2Ga (9 values)": {"r²SCAN": 0.231, "LAK": 0.23, "HSE06": 0.232}, "In3 (17 values)": {"r²SCAN": 0.234, "LAK": 0.233, "HSE06": 0.235}, "InGa (3 values)": {"r²SCAN": 0.259, "LAK": 0.258, "HSE06": 0.26}}}, "the size of ²H's C_Q at a hydroxyl's H at charge −1 (with two electrons trapped on metals), in MHz": {"values": 32, "how_many_of_those_are_of_a_form_that": {"is shallow in r²SCAN, and may ionise in a larger cell": 20, "is of a sort that in HSE06 is almost never as stable as charge +1, except in Ga-rich films with no In": 32, "leaves a lasting rearrangement of the film": 16, "relaxes to another structure in HSE06": 2, "lies over another that a wider search found at its site": 4}, "mean": {"r²SCAN": 0.23, "LAK": 0.229, "HSE06": 0.232}, "standard_deviation": {"r²SCAN": 0.053, "LAK": 0.055, "HSE06": 0.054}, "most": {"r²SCAN": 0.3, "LAK": 0.301, "HSE06": 0.302}, "mean_by_the_atom's_neighbours,_or_for_a_hydroxyl's_H_by_its_O's": {"In2 (13 values)": {"r²SCAN": 0.245, "LAK": 0.245, "HSE06": 0.247}, "In2Ga (5 values)": {"r²SCAN": 0.248, "LAK": 0.247, "HSE06": 0.249}, "In3 (9 values)": {"r²SCAN": 0.201, "LAK": 0.198, "HSE06": 0.202}, "InGa (4 values)": {"r²SCAN": 0.211, "LAK": 0.209, "HSE06": 0.212}}}, "the size of ²H's C_Q at an H on metal at charge −1, in MHz": {"values": 34, "how_many_of_those_are_of_a_form_that": {"leaves a lasting rearrangement of the film": 11, "is of a sort that usually isn't the lowest at this charge": 34, "relaxes to another structure in HSE06": 1, "lies over another that a wider search found at its site": 3, "is shallow in r²SCAN, and may ionise in a larger cell": 1}, "mean": {"r²SCAN": 0.06, "LAK": 0.063, "HSE06": 0.062}, "standard_deviation": {"r²SCAN": 0.019, "LAK": 0.019, "HSE06": 0.019}, "least": {"r²SCAN": 0.022, "LAK": 0.023, "HSE06": 0.023}, "most": {"r²SCAN": 0.11, "LAK": 0.114, "HSE06": 0.114}, "mean_by_the_atom's_neighbours,_or_for_a_hydroxyl's_H_by_its_O's": {"In2 (21 values)": {"r²SCAN": 0.059, "LAK": 0.061, "HSE06": 0.06}, "InGa (7 values)": {"r²SCAN": 0.069, "LAK": 0.072, "HSE06": 0.071}}}, "the size of ¹¹⁵In's C_Q at a metal with a share of the trapped electrons at charge −1 (with two electrons trapped on metals), in MHz": {"values": 48, "how_many_of_those_are_of_a_form_that": {"is shallow in r²SCAN, and may ionise in a larger cell": 32, "is of a sort that in HSE06 is almost never as stable as charge +1, except in Ga-rich films with no In": 48, "leaves a lasting rearrangement of the film": 25, "relaxes to another structure in HSE06": 2, "lies over another that a wider search found at its site": 4}, "mean": {"r²SCAN": 263, "LAK": 271, "HSE06": 280}, "standard_deviation": {"r²SCAN": 99, "LAK": 101, "HSE06": 105}, "least": {"r²SCAN": 67, "LAK": 58, "HSE06": 64}, "most": {"r²SCAN": 565, "LAK": 559, "HSE06": 594}, "mean_by_the_atom's_neighbours,_or_for_a_hydroxyl's_H_by_its_O's": {"3 O (11 values)": {"r²SCAN": 344, "LAK": 355, "HSE06": 365}, "4 O (24 values)": {"r²SCAN": 258, "LAK": 266, "HSE06": 276}, "5 O (13 values)": {"r²SCAN": 203, "LAK": 210, "HSE06": 217}}}, "the size of ¹¹⁵In's C_Q at the most changed metal within 4 Å at charge +1, in MHz": {"values": 25, "how_many_of_those_are_of_a_form_that": {"leaves a lasting rearrangement of the film": 9, "lies over another that a wider search found at its site": 3}, "mean": {"r²SCAN": 181, "LAK": 179, "HSE06": 190}, "standard_deviation": {"r²SCAN": 64, "LAK": 63, "HSE06": 67}, "least": {"r²SCAN": 55, "LAK": 54, "HSE06": 60}, "most": {"r²SCAN": 329, "LAK": 326, "HSE06": 348}, "mean_by_the_atom's_neighbours,_or_for_a_hydroxyl's_H_by_its_O's": {"5 O (8 values)": {"r²SCAN": 171, "LAK": 170, "HSE06": 180}, "6 O (15 values)": {"r²SCAN": 186, "LAK": 184, "HSE06": 196}}}, "the size of ¹¹⁵In's C_Q at the nearest metal to an H on metal at charge −1, in MHz": {"values": 26, "how_many_of_those_are_of_a_form_that": {"leaves a lasting rearrangement of the film": 7, "is of a sort that usually isn't the lowest at this charge": 26, "relaxes to another structure in HSE06": 1, "lies over another that a wider search found at its site": 1, "is shallow in r²SCAN, and may ionise in a larger cell": 1}, "mean": {"r²SCAN": 241, "LAK": 240, "HSE06": 253}, "standard_deviation": {"r²SCAN": 93, "LAK": 92, "HSE06": 98}, "least": {"r²SCAN": 86, "LAK": 87, "HSE06": 92}, "most": {"r²SCAN": 534, "LAK": 526, "HSE06": 560}, "mean_by_the_atom's_neighbours,_or_for_a_hydroxyl's_H_by_its_O's": {"4 O and 1 H (10 values)": {"r²SCAN": 300, "LAK": 298, "HSE06": 314}, "5 O and 1 H (14 values)": {"r²SCAN": 202, "LAK": 202, "HSE06": 212}}}, "the size of ¹⁷O's C_Q at a hydroxyl's O at charge +1, in MHz": {"values": 33, "how_many_of_those_are_of_a_form_that": {"leaves a lasting rearrangement of the film": 11, "lies over another that a wider search found at its site": 3, "relaxes to another structure in HSE06": 1}, "mean": {"r²SCAN": 5.31, "LAK": 5.58, "HSE06": 5.31}, "standard_deviation": {"r²SCAN": 0.89, "LAK": 0.85, "HSE06": 0.92}, "least": {"r²SCAN": 3.54, "LAK": 3.79, "HSE06": 3.56}, "most": {"r²SCAN": 6.87, "LAK": 7.16, "HSE06": 6.86}, "mean_by_the_atom's_neighbours,_or_for_a_hydroxyl's_H_by_its_O's": {"In2Ga (9 values)": {"r²SCAN": 5.2, "LAK": 5.5, "HSE06": 5.17}, "In3 (17 values)": {"r²SCAN": 5.13, "LAK": 5.43, "HSE06": 5.1}, "InGa (3 values)": {"r²SCAN": 5.84, "LAK": 5.86, "HSE06": 5.98}}}, "the size of ¹⁷O's C_Q at a hydroxyl's O at charge −1 (with two electrons trapped on metals), in MHz": {"values": 32, "how_many_of_those_are_of_a_form_that": {"is shallow in r²SCAN, and may ionise in a larger cell": 20, "is of a sort that in HSE06 is almost never as stable as charge +1, except in Ga-rich films with no In": 32, "leaves a lasting rearrangement of the film": 16, "relaxes to another structure in HSE06": 2, "lies over another that a wider search found at its site": 4}, "mean": {"r²SCAN": 5.37, "LAK": 5.57, "HSE06": 5.41}, "standard_deviation": {"r²SCAN": 1.29, "LAK": 1.3, "HSE06": 1.29}, "most": {"r²SCAN": 7.34, "LAK": 7.72, "HSE06": 7.36}, "mean_by_the_atom's_neighbours,_or_for_a_hydroxyl's_H_by_its_O's": {"In2 (13 values)": {"r²SCAN": 5.95, "LAK": 6.15, "HSE06": 6.0}, "In2Ga (5 values)": {"r²SCAN": 5.79, "LAK": 5.99, "HSE06": 5.85}, "In3 (9 values)": {"r²SCAN": 4.3, "LAK": 4.58, "HSE06": 4.28}, "InGa (4 values)": {"r²SCAN": 5.11, "LAK": 5.06, "HSE06": 5.24}}}, "the size of ¹⁷O's C_Q at the most changed O within 4 Å at charge −1, in MHz": {"values": 34, "how_many_of_those_are_of_a_form_that": {"leaves a lasting rearrangement of the film": 11, "is of a sort that usually isn't the lowest at this charge": 34, "relaxes to another structure in HSE06": 1, "lies over another that a wider search found at its site": 3, "is shallow in r²SCAN, and may ionise in a larger cell": 1}, "mean": {"r²SCAN": 3.83, "LAK": 3.57, "HSE06": 4.02}, "standard_deviation": {"r²SCAN": 1.46, "LAK": 1.37, "HSE06": 1.52}, "least": {"r²SCAN": 1.04, "LAK": 0.92, "HSE06": 1.14}, "most": {"r²SCAN": 6.3, "LAK": 5.97, "HSE06": 6.54}, "mean_by_the_atom's_neighbours,_or_for_a_hydroxyl's_H_by_its_O's": {"In2Ga (8 values)": {"r²SCAN": 4.76, "LAK": 4.44, "HSE06": 4.99}, "In3 (10 values)": {"r²SCAN": 4.09, "LAK": 3.8, "HSE06": 4.3}, "In3Ga (3 values)": {"r²SCAN": 2.99, "LAK": 2.82, "HSE06": 3.11}, "In4 (8 values)": {"r²SCAN": 2.59, "LAK": 2.43, "HSE06": 2.76}, "InGa2 (3 values)": {"r²SCAN": 5.65, "LAK": 5.28, "HSE06": 5.89}}}, "the size of ⁷¹Ga's C_Q at a metal with a share of the trapped electrons at charge −1 (with two electrons trapped on metals), in MHz": {"values": 8, "how_many_of_those_are_of_a_form_that": {"is of a sort that in HSE06 is almost never as stable as charge +1, except in Ga-rich films with no In": 8, "leaves a lasting rearrangement of the film": 3, "is shallow in r²SCAN, and may ionise in a larger cell": 4, "lies over another that a wider search found at its site": 2, "relaxes to another structure in HSE06": 1}, "mean": {"r²SCAN": 16.4, "LAK": 17.1, "HSE06": 17.1}, "standard_deviation": {"r²SCAN": 2.7, "LAK": 3.2, "HSE06": 3.1}, "least": {"r²SCAN": 13.2, "LAK": 14.0, "HSE06": 13.6}}, "the size of ⁷¹Ga's C_Q at the most changed metal within 4 Å at charge +1, in MHz": {"values": 8, "how_many_of_those_are_of_a_form_that": {"leaves a lasting rearrangement of the film": 2, "relaxes to another structure in HSE06": 1}, "mean": {"r²SCAN": 18.5, "LAK": 18.7, "HSE06": 19.2}, "standard_deviation": {"r²SCAN": 4.6, "LAK": 4.6, "HSE06": 4.7}, "least": {"r²SCAN": 12.9, "LAK": 12.9, "HSE06": 13.2}, "most": {"r²SCAN": 26.2, "LAK": 26.5, "HSE06": 27.0}, "mean_by_the_atom's_neighbours,_or_for_a_hydroxyl's_H_by_its_O's": {"4 O (4 values)": {"r²SCAN": 20.8, "LAK": 21.0, "HSE06": 21.6}, "5 O (3 values)": {"r²SCAN": 16.4, "LAK": 16.5, "HSE06": 16.8}}}, "the size of ⁷¹Ga's C_Q at the nearest metal to an H on metal at charge −1, in MHz": {"values": 8, "how_many_of_those_are_of_a_form_that": {"leaves a lasting rearrangement of the film": 4, "is of a sort that usually isn't the lowest at this charge": 8, "lies over another that a wider search found at its site": 2}, "mean": {"r²SCAN": 19.9, "LAK": 20.1}, "standard_deviation": {"r²SCAN": 6.4, "LAK": 6.4, "HSE06": 6.6}, "least": {"r²SCAN": 10.5, "LAK": 10.7, "HSE06": 10.6}, "most": {"r²SCAN": 29.9, "LAK": 30.0, "HSE06": 30.9}, "mean_by_the_atom's_neighbours,_or_for_a_hydroxyl's_H_by_its_O's": {"3 O and 1 H (4 values)": {"r²SCAN": 22.8, "LAK": 22.9, "HSE06": 23.4}, "4 O and 1 H (4 values)": {"r²SCAN": 17.0, "LAK": 17.3, "HSE06": 17.6}}}}